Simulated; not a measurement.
{"formula": "LaRhIn5", "space_group": "P4/mmm", "property": "surface energy and work function", "of": {"face": "(0 0 1)", "terminations": ["2 In, with Rh at 1.46 Å beneath it as cut", "LaIn, with 2 In at 2.36 Å beneath it as cut"]}, "method": {"name": "r²SCAN on a slab", "program": "dft", "known_error": "In our r²SCAN tests, work functions were 0.2 eV too low on average and up to 0.7 (37 faces of 16 crystals), and five elements' mean surface energies within 21% of measurement; compounds' are untested."}, "notes": ["The surface stress is rough: in our test on one face of a metal, it went from 0.8 to 1.9 N/m with the mesh and the thickness.", "The cut breaks 18.1 In–In (3.33 Å) and 18.1 La–In (3.33 Å) bonds per nm², for the two new faces together.", "The slab's two sides differ, so its energy and stress are their means, and any pair of numbers is in the order of the terminations.", "The slab is bare and stoichiometric. A learned potential (PET-OMat) chose its cut and starting positions, from which r²SCAN relaxed it, with its middle held. A reconstruction may have been missed, and no other thickness was tried."], "values": {"mean_surface_energy_J_per_m2": 0.86, "work_function_eV": [4.04, 3.09], "mean_tensile_surface_stress_averaged_over_directions_N_per_m": 1.3, "outer_atoms_move_out_from_slab_middle_A": [{"In": 0.04}, {"La": -0.07, "In": -0.2}]}, "structure": {"cell": {"a": 4.704, "c": 7.646}, "sites": [["La", "1a", 0, 0, 0], ["Rh", "1b", 0, 0, 0.5], ["In", "1c", 0.5, 0.5, 0], ["In", "4i", 0, 0.5, 0.3084]], "relaxed_in": "r²SCAN", "starting_structure": "a calculated one from the Materials Project", "slab": {"atoms": 14, "thickness_A": 15.3, "surface_cell": {"a": 4.7, "b": 4.7, "gamma": 90.0}}}, "ground_state": {"method": "r²SCAN", "program": "dft", "energy_above_hull_meV_per_atom": 0, "magnetic_order": "none"}, "run_times": {"this_property": ["The learned potential PET-OMat, first guess at the structure, which DFT may not use (7 atoms): 11 s on 4 vCPUs (AMD EPYC).", "The learned potential PET-OMat, screening and relaxations of candidate slabs, 4 runs (at most 112 atoms): from 26 s (1 face) to 2.5 min (13 faces) on 16 vCPUs, summing to 4.1 min.", "r²SCAN relaxation in a fixed cell, 5 runs (cell with vacuum): from 15 s (14 atoms, 64 k-points, 5 steps) to 2.1 min (56 atoms, 20 k-points, 5 steps) on 16 vCPUs (AMD EPYC), summing to 5.5 min.", "r²SCAN single point, 4 runs: from 29 s (7 atoms, 1,296 k-points) to 68 s (7 atoms, 1,428 k-points) on 4 vCPUs (AMD EPYC), summing to 3.2 min.", "r²SCAN single point, 6 runs: from 23 s (14 atoms, 672 k-points) to 2.0 min (56 atoms, 42 k-points, cell with vacuum) on 16 vCPUs (AMD EPYC), summing to 6.0 min.", "Together these used 4.4 vCPU-hours.", "These runs were for 5 cuts of its faces together."]}}